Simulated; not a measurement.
{"material": "ScCu2Ga", "space_group": "Fm-3m (225)", "method": "Plane-wave PAW DFT in our DFT code, on a perfect, fully ordered crystal, which may really be disordered, or stable only at another pressure or temperature. The main method, r²SCAN, relaxed it at 0 K within its space group, and searched its primitive cell for a lower electronic or magnetic state. Its Fermi surface is in r²SCAN, PBEsol, LAK (the meta-GGA of Lebeda, Aschebrock and Kümmel), HSE06 and r²SCAN with spin–orbit coupling, all from that structure and any moments, with no further search. Spin–orbit coupling is left out unless it's named. The interpolated bands were cut into sheets at a row of energies, for a thermal mean at 295 K, and Chambers's formula was summed over the electrons' semiclassical orbits on them, without magnetic breakdown. Except in any section on phonons, the scattering isn't calculated. Every state is assumed to have either the same mean free path λ or the same relaxation time, whose size then cancels from the weak-field Hall coefficient.", "definitions": "The Hall tensor R is that of E = (R B) × J, and is negative for electrons. Its mean is a third of its trace. The Hall density is 1/|eR|, from that mean, and counts the carriers only for a single round pocket. ρλ is the resistivity times an equal path, and its mean is that of the mean conductivity. The Hall mobility is the size of the mean R over the mean resistivity, so in an anisotropic metal it mixes directions. It's left out where the anisotropy is extreme, or puts it above the mobility for every choice of axes. The ballistic conductance is per area of the named plane. x lies along a, y in the plane of a and b, and z at right angles to both.", "tests": "Our tests, as shares of a Hall tensor's largest component (or of 0.5e-10 m³/C, if that is more), for assumed scattering: in the main method, finer meshes and sheets moved about 4,000 metals' tensors at 0 K by a median 0.3%, about one in 100 by over 10%, and the worst by 56%. Our own sum over the triangles stands in for the orbits where the usual sheets failed, where ρλ differs over tenfold between directions, or where the tensors at 0 and 295 K lie very far apart. In PBEsol, VASP with BoltzTraP2 repeated 131 cells of up to 8 atoms within a median 2.5% for equal paths and 5% for equal times, though a tenth were over about 20% off, and the worst 73%. The finer settings moved the mean transverse magnetoresistance at 100 T nm by a median 0.3% of itself and up to 20%, where it's over 0.001%. HSE06's k-mesh is twice as coarse as the others', and neither it nor the phonons' meshes were tested.", "lab_check": "Our Hall coefficients missed their lab check, which was fixed beforehand for equal paths. In 15 nonmagnetic compounds at room temperature, two of them silicides and none an aluminide, the main method's differed from the measured ones by a median 59%, with one sign wrong, and 5 of 14 elements' signs were wrong too. For equal times the compounds' differed by 57%, with no sign wrong. With the phonons' own scattering they differed by 39%, with no sign wrong, in the 14 that gave a value. Most of the measurements are of films or were read off figures, and three doubtful ones were left out. Other studies of three of our worst misses, which we looked for only afterwards, differ from those used by up to tenfold and lie nearer to ours, so these figures may overstate our errors up to twofold.", "series": ["Crystals in Fm-3m with 1 Ga, 1 Sc and 2 X in the primitive cell: Hall coefficients", "Crystals in Fm-3m with 2 Cu, 1 Sc and 1 X in the primitive cell: Hall coefficients"], "with_the_phonons'_scattering": {"method": "The linearised Boltzmann equation was solved at 295 K, at each functional's own 0 K lattice and without spin–orbit coupling, with harmonic phonons and their couplings from density-functional perturbation theory. It leaves out thermal expansion, anharmonicity, defects and all other scattering. The mean free path is ρλ over the resistivity, averaged over three axes.", "doubts": ["Some of these results are doubtful; see the notes after them."], "by_method": {"r²SCAN": {"Hall_coefficient_1e-10_m3_C": 0.227, "resistivity_uohm_cm": 17.4, "mean_free_path_nm": 7.49, "Hall_mobility_cm2_V_s": 1.3, "cell_lengths_A": [6.132, 6.132, 6.132]}, "PBEsol": {"Hall_coefficient_1e-10_m3_C": 0.421, "resistivity_uohm_cm": 17.3, "mean_free_path_nm": 7.3, "Hall_mobility_cm2_V_s": 2.4, "cell_lengths_A": [6.097, 6.097, 6.097]}, "RPBE": {"Hall_coefficient_1e-10_m3_C": 0.313, "resistivity_uohm_cm": 20.2, "mean_free_path_nm": 6.45, "Hall_mobility_cm2_V_s": 1.6, "cell_lengths_A": [6.269, 6.269, 6.269]}}, "the_resistivity's_lab_check": "This method missed its lab check. At room temperature the main method differed from the measured phonon-limited resistivities of 10 compounds by a factor of 1.6 on average (7 too low). Studies of one compound can differ by 70%. It differed from 16 less certain values, most of which include defects' resistance, by a factor of 1.9 on average (15 too low).", "notes_on_the_results": {"doubts": ["In r²SCAN the program puts the Hall tensor's numerical error at over 5%."]}}, "Hall_coefficient_at_295_K_for_assumed_scattering_1e-10_m3_C": {"r²SCAN": {"equal_mean_free_paths": 2.57, "equal_relaxation_times": 0.109}, "PBEsol": {"equal_mean_free_paths": 2.56, "equal_relaxation_times": 0.201}, "LAK": {"equal_mean_free_paths": 2.72, "equal_relaxation_times": 0.1}, "HSE06": {"equal_mean_free_paths": 2.37, "equal_relaxation_times": -0.087}, "r²SCAN with spin–orbit coupling": {"equal_mean_free_paths": 2.55, "equal_relaxation_times": 0.103}}, "its_mean_for_equal_paths": {"sign": "All 5 methods with a value have it positive, though they share that assumption.", "range_across_methods_1e-10_m3_C": 0.35, "as_percent_of_their_mean_size": 14.0, "equal_times_give_the_opposite_sign_in": ["HSE06"]}, "from_that_mean": {"r²SCAN": {"sign": "as of holes", "Hall_density_1e22_per_cm3": 2.43, "Hall_density_per_atom": 0.35, "Hall_mobility_for_each_nm_of_path_cm2_V_s": 1.97}, "PBEsol": {"sign": "as of holes", "Hall_density_1e22_per_cm3": 2.44, "Hall_density_per_atom": 0.352, "Hall_mobility_for_each_nm_of_path_cm2_V_s": 2.02}, "LAK": {"sign": "as of holes", "Hall_density_1e22_per_cm3": 2.3, "Hall_density_per_atom": 0.331, "Hall_mobility_for_each_nm_of_path_cm2_V_s": 1.98}, "r²SCAN with spin–orbit coupling": {"sign": "as of holes", "Hall_density_1e22_per_cm3": 2.45, "Hall_density_per_atom": 0.353, "Hall_mobility_for_each_nm_of_path_cm2_V_s": 1.96}}, "by_band_in_r²SCAN_for_equal_paths": {"about": "The bands near the Fermi level, upwards in energy, but for those with next to no part. Two that a screw axis sticks together on a face of the zone count as one.", "bands": [{"percent_of_the_conductivity": 57.9, "part_of_the_mean_Hall_coefficient_1e-10_m3_C": 5.15}, {"percent_of_the_conductivity": 42.1, "part_of_the_mean_Hall_coefficient_1e-10_m3_C": -2.59}]}, "magnetoresistance": {"about": "The rise of the resistivity in a field, in % and to no finer than 0.001, for equal paths. It depends only on the field times the path. A mean is over fields and currents along x, y and z. These values have no lab check.", "transverse_mean": {"r²SCAN": {"100 T nm": 0.75, "1000 T nm": 40.0}, "PBEsol": {"100 T nm": 0.75, "1000 T nm": 39.0}, "LAK": {"100 T nm": 0.75, "1000 T nm": 42.0}, "HSE06": {"100 T nm": 0.88, "1000 T nm": 44.0}, "r²SCAN with spin–orbit coupling": {"100 T nm": 0.75, "1000 T nm": 40.0}}, "longitudinal_mean": {"r²SCAN": {"100 T nm": 0.25, "1000 T nm": 5.1}, "PBEsol": {"100 T nm": 0.24, "1000 T nm": 5.3}, "LAK": {"100 T nm": 0.24, "1000 T nm": 4.4}, "HSE06": {"100 T nm": 0.35, "1000 T nm": 6.1}, "r²SCAN with spin–orbit coupling": {"100 T nm": 0.25, "1000 T nm": 5.1}}}, "Fermi_surface": {"r²SCAN": {"rho_lambda_1e-16_ohm_m2": 13.0, "mean_speed_1e5_m_s": 6.88, "ballistic_conductance_1e15_S_m2": {"(001)": 0.555, "(110)": 0.566, "(111)": 0.6}}, "PBEsol": {"rho_lambda_1e-16_ohm_m2": 12.7, "mean_speed_1e5_m_s": 6.57, "ballistic_conductance_1e15_S_m2": {"(001)": 0.57, "(110)": 0.58, "(111)": 0.616}}, "LAK": {"rho_lambda_1e-16_ohm_m2": 13.7, "mean_speed_1e5_m_s": 6.79, "ballistic_conductance_1e15_S_m2": {"(001)": 0.526, "(110)": 0.539, "(111)": 0.57}}, "HSE06": {"rho_lambda_1e-16_ohm_m2": 14.0, "mean_speed_1e5_m_s": 7.91, "ballistic_conductance_1e15_S_m2": {"(001)": 0.513, "(110)": 0.525, "(111)": 0.556}}, "r²SCAN with spin–orbit coupling": {"rho_lambda_1e-16_ohm_m2": 13.0, "mean_speed_1e5_m_s": 6.88, "ballistic_conductance_1e15_S_m2": {"(001)": 0.555, "(110)": 0.566, "(111)": 0.6}}}, "at_0_K": {"Hall_coefficient_1e-10_m3_C": {"r²SCAN": {"equal_mean_free_paths": 2.93, "equal_relaxation_times": 0.236}}, "largest_change_of_a_component_with_finer_meshes_and_sheets_in_r²SCAN": {"equal_mean_free_paths": {"1e-10_m3_C": 0.004, "percent_of_the_largest_component": 0.1}, "equal_relaxation_times": {"1e-10_m3_C": 0.002, "percent_of_the_largest_component": 0.7}}}, "copper_calculated_likewise": {"Hall_coefficient_at_295_K_1e-10_m3_C": {"with_the_phonons'_scattering": {"r²SCAN": -0.399, "PBEsol": -0.389, "RPBE": -0.477}, "equal_mean_free_paths": {"r²SCAN": -0.357, "PBEsol": -0.358, "LAK": -0.35, "HSE06": -0.375}, "equal_relaxation_times": {"r²SCAN": -0.452, "PBEsol": -0.453, "LAK": -0.444, "HSE06": -0.472}}, "transverse_magnetoresistance_at_100_T_nm_percent": {"r²SCAN": 0.027, "PBEsol": 0.027, "LAK": 0.027, "HSE06": 0.028}}, "structure_in_r²SCAN": {"conventional_cell": {"lengths_A": [6.1316, 6.1316, 6.1316], "angles_deg": [90.0, 90.0, 90.0]}, "primitive_vectors_A": [[0.0, 3.0658, 3.0658], [3.0658, 0.0, 3.0658], [3.0658, 3.0658, 0.0]], "fractional_sites": [["Sc", 0.0, 0.0, 0.0], ["Cu", 0.25, 0.25, 0.25], ["Cu", 0.75, 0.75, 0.75], ["Ga", 0.5, 0.5, 0.5]]}, "run_times": ["r²SCAN relaxation of the crystal, with a search for lower electronic states, in our DFT code (4 atoms): 40 s on 32 vCPUs (Intel Xeon).", "r²SCAN Fermi sheets at 295 K, with their orbits in a magnetic field, in our DFT code (4 atoms): 361 s on 16 vCPUs (Intel Xeon).", "r²SCAN Fermi sheets at 0 K, with their orbits in a magnetic field, in our DFT code, 2 runs (4 atoms): 15 to 24 s each on 16 vCPUs (Intel Xeon).", "PBEsol Fermi sheets at 295 K, with their orbits in a magnetic field, in our DFT code (4 atoms): 164 s on 16 vCPUs (Intel Xeon).", "LAK Fermi sheets at 295 K, with their orbits in a magnetic field, in our DFT code (4 atoms): 99 s on 16 vCPUs (AMD EPYC).", "HSE06 Fermi sheets at 295 K, with their orbits in a magnetic field, in our DFT code (4 atoms): 100 s on 16 vCPUs (AMD EPYC).", "r²SCAN with spin–orbit coupling Fermi sheets at 295 K, with their orbits in a magnetic field, in our DFT code (4 atoms): 75 s on 16 vCPUs (AMD EPYC).", "r²SCAN phonons and their Hall coefficient, in our DFT code (4 atoms): 387 s on 32 vCPUs (AMD EPYC).", "PBEsol relaxation of the crystal, with a search for lower electronic states, in our DFT code (4 atoms): 20 s on 32 vCPUs (Intel Xeon).", "PBEsol phonons and their Hall coefficient, in our DFT code (4 atoms): 451 s on 32 vCPUs (Intel Xeon).", "RPBE relaxation of the crystal, with a search for lower electronic states, in our DFT code (4 atoms): 22 s on 32 vCPUs (Intel Xeon).", "RPBE phonons and their Hall coefficient, in our DFT code (4 atoms): 601 s on 32 vCPUs (Intel Xeon)."]}